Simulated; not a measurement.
{"formula": "RhVO4", "space_group": "Cmcm", "property": "surface energy and band edges", "of": {"face": "(1 1 2)", "termination": "half a plane of O, with half a plane of O at 1.04 Å and O at 1.16 Å beneath it as cut"}, "method": {"name": "r²SCAN on a slab, with HSE06 for the band edges that are marked so", "program": "dft", "known_error": "In our tests on ten faces, ionisation energies were on average 0.4 eV off in HSE06 and 0.8 in r²SCAN, and up to 1.1 and 1.7 too low (MgO), and seven faces' affinities 0.3 and 0.4 eV off on average, and up to 0.9 and 1.2; the surface energy is untested."}, "notes": ["The band edges given are the crystal's own.", "The surface stress is rough: in our test on one face of a metal, it went from 0.8 to 1.9 N/m with the mesh and the thickness.", "The cut isn't flat, but goes round some atoms.", "The cut breaks 10.7 Rh–O (1.98 to 2.03 Å) bonds per nm², for the two new faces together.", "The slab is bare and stoichiometric. A learned potential (PET-OMat) chose its cut and starting positions, from which r²SCAN relaxed it, with its middle held. A reconstruction may have been missed."], "caution": "Some of these results are doubtful; see the notes after them.", "structure": {"cell": {"a": 5.555, "b": 8.363, "c": 6.203}, "sites": [["Rh", "4a", 0, 0, 0], ["V", "4c", 0, 0.3536, 0.25], ["O", "8f", 0, 0.2356, 0.0357], ["O", "8g", 0.2344, 0.9778, 0.25]], "relaxed_in": "r²SCAN", "starting_structure": "a calculated one from the Open Quantum Materials Database", "slab": {"atoms": 72, "thickness_A": 15.5, "surface_cell": {"a": 5.02, "b": 11.2, "gamma": 95.8}}}, "values": {"surface_energy_J_per_m2": 1.27, "ionisation_energy_eV": 6.93, "electron_affinity_eV": 6.16, "ionisation_energy_hse06_eV": 8.03, "electron_affinity_hse06_eV": 5.9, "work_function_eV": 6.72, "gap_at_face_eV": 0.0, "tensile_surface_stress_averaged_over_directions_N_per_m": 0.1, "outer_atoms_move_out_from_slab_middle_A": {"O": 0.03}}, "ground_state": {"method": "r²SCAN", "program": "dft", "energy_above_hull_meV_per_atom": 0, "magnetic_order": "none"}, "notes_on_the_results": {"notes": ["The face has states of its own at the Fermi level. Moments or a larger reconstruction could open a gap and lower the energy.", "The band edges in HSE06 rest on its gap for the crystal, of 2.13 eV. In our tests on eight semiconductors of Ru or Ir, HSE06's gaps were 0.3 eV wider than measured on average, and r²SCAN's were the nearer in six.", "HSE06 was run on a mesh that is coarse for a slab with no gap, so its band edges are less sure.", "Another cut of this face gives 1.3 J/m².", "The remaining notes are on the crystal's structure and ground state.", "In our tests on compounds of Rh, Ir, Pd, Pt or Au with oxygen or a halogen, so narrow a gap in r²SCAN was typically 45 to 65% narrower than HSE06's, which may itself be too wide."]}, "run_times": {"this_property": ["The learned potential PET-OMat, first guess at the structure, which DFT may not use (12 atoms): 8 s on 4 vCPUs (AMD EPYC).", "The learned potential PET-OMat, screening and relaxations of candidate slabs, 3 runs (at most 128 atoms): from 93 s (1 face) to 10 min (13 faces) on 16 vCPUs, summing to 14 min.", "r²SCAN relaxation in a fixed cell, 10 runs (cell with vacuum): from 26 s (48 atoms, 15 k-points, 5 steps) to 1.8 min (72 atoms, 32 k-points, 5 steps) on 16 vCPUs (AMD EPYC), summing to 8.5 min.", "r²SCAN single point, 15 runs: from 10 s (48 atoms, 8 k-points, cell with vacuum) to 96 s (72 atoms, 55 k-points, cell with vacuum) on 16 vCPUs (AMD EPYC), summing to 8.1 min.", "r²SCAN single point (12 atoms, 252 k-points): 20 s on 4 vCPUs (AMD EPYC).", "r²SCAN single point with band energies, 3 runs (bands at 22 k-points, cell with vacuum): from 54 s (72 atoms, 18 k-points) to 2.8 min (60 atoms, 99 k-points) on 16 vCPUs, summing to 5.2 min.", "r²SCAN single point with band energies (12 atoms, 180 k-points, bands at 1 k-point): 9 s on 4 vCPUs (AMD EPYC).", "HSE06 single point with band energies (12 atoms, 180 k-points, bands at 1 k-point): 20 s on 16 vCPUs (AMD EPYC).", "HSE06 single point, 4 runs (cell with vacuum): from 70 s (36 atoms, 16 k-points) to 2.6 min (48 atoms, 8 k-points) on 16 vCPUs, summing to 7.8 min.", "Together these used 12 vCPU-hours.", "These runs were for 4 cuts of its faces together."]}}